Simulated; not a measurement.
{"formula": "RbLaCu2F8", "space_group": "I422", "property": "magnetic ground state among collinear orders", "method": {"name": "r²SCAN+U (U = 3 eV on Cu)", "program": "dft", "known_error": "It can choose the wrong order, or give one to a crystal that really has none, and on three antiferromagnets of divalent Cu in our tests, r²SCAN with a U made the strongest coupling 1.3 to 1.9 times the measured one. Its competing phases and elements may have used any of our builds. Put on one zero, their energies agreed within 0.13 meV per atom in nine of ten, but about one magnetic run in fifty ended in another state."}, "notes": ["The moments are spins alone, and a site's is that within a sphere whose radius is about 0.4 of its atom's shortest bond.", "In our tests on five chlorides and bromides, the gap in r²SCAN with a U was up to 1.5 eV too narrow. We have tested no fluoride, whose gap may be several eV too narrow."], "caution": "Some of these results are doubtful; see the notes after them.", "structure": {"cell": {"a": 5.915, "c": 10.634}, "sites": [["Rb", "2a", 0, 0, 0], ["La", "2b", 0, 0, 0.5], ["Cu", "4d", 0, 0.5, 0.25], ["F", "16k", 0.1357, 0.3126, 0.6275]], "relaxed_in": "r²SCAN+U (U = 3 eV on Cu)", "starting_structure": "a calculated one, made by putting other elements into a structure from the Materials Project or the Crystallography Open Database and relaxing it with the learned potential PET-OMat"}, "values": {"magnetic_order": "antiferromagnetic", "kind_of_order_is_decided_in_this_method": false, "net_moment_μB_per_formula_unit": 0.0, "site_moments_μB": {"Cu": [0.79, -0.79], "F": [0.05, -0.05]}, "list_of_orders": [{"order": "the ground state's order (spins opposed in none of the Cu–Cu pairs at 4.18 Å and all at 5.32 Å)", "energy_meV_per_magnetic_atom": -0.4}, {"order": "spins opposed in half of the Cu–Cu pairs at 4.18 Å and all at 5.32 Å", "energy_meV_per_magnetic_atom": -0.3}, {"order": "spins opposed in all of the Cu–Cu pairs at 4.18 Å and none at 5.32 Å", "energy_meV_per_magnetic_atom": -0.2}, {"order": "spins opposed in half of the Cu–Cu pairs at 4.18 Å and half at 5.32 Å", "energy_meV_per_magnetic_atom": -0.2}, {"order": "parallel spins", "energy_meV_per_magnetic_atom": 0}]}, "ground_state": {"method": "r²SCAN+U", "program": "dft", "energy_above_hull_meV_per_atom": 47}, "notes_on_the_results": {"notes": ["By their coarse meshes of k-points, the list's energies can be several meV off.", "The lowest orders that were compared lie within 1 meV per magnetic atom of each other, so in this method the crystal would order only below about 10 K, if at all, unless other pairs of spins couple more strongly.", "The magnetic order is undecided, since the lowest states are too close to rank with confidence. One of them has a net moment of 2.0 μB per formula unit, and the values are for another. Spins are parallel out to 4.18 Å, and opposed in all of the Cu–Cu pairs at 5.32 Å and in none at 5.92 Å. The spins form alternating (001) layers, 5.3 Å apart.", "This is the lowest state found from eight collinear starts. The list's distances and energies, per Cu, are from rougher runs with fewer k-points, on the structure relaxed from parallel spins. With the full k-points, and relaxed only where that promised a gain, this state lies 0.4 meV per Cu below parallel spins. Relaxing this order promised next to no gain, so its structure is the one to which the parallel start relaxed. The gap depends on the order: in r²SCAN+U and on the same k-points, another state, with a net moment of 2.0 μB per formula unit, has a gap that is 0.21 eV narrower. The list leaves out further states, from −0.2 up.", "The electrons with a U may settle in several states, and this is the lowest that a search found in this cell."]}}